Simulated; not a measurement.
{"formula": "C6H16Ag2Br4N2", "space_group": "P2_1/c", "property": "orbital make-up of the electronic states", "method": {"name": "r²SCAN+rVV10, with Löwdin's projections of the states", "program": "our DFT code", "known_error": "In our tests on 61 crystals, our DFT code and VASP agreed within 0.05 eV on a centre and 1 point on a share nine times in ten, but another choice of orbitals often changes a share by 10 to 60% of itself, and typically moves a centre by 0.1 eV, or by 0.3 for an early metal's d and 0.7 for a metal's p."}, "notes": ["Our DFT code projects the states on free atoms' orbitals, made orthogonal by Löwdin's method, and our own script averages over energy, so counts and shares are approximate.", "A shell's centre is the mean energy of the middle 80% of its filled states, over all its element's atoms, and its marks are the means around their 10% and 90% points. Its count includes its share of the bonds, so a formally empty shell has one too.", "Energies are from the valence-band top, and states are counted down to −12 eV. A shell may have gaps between its marks, so its centre is a mean and needn't be a level. Weight in a distant band can pull a mark far out, and the centre too.", "The shares of the highest filled and the lowest empty state are means over any states that are degenerate with them. Those within 0.3 eV can differ, since a flatter band nearby can outweigh that state.", "These states are calculated without spin–orbit coupling, which would split Br 4p.", "The remaining notes are on the crystal's structure and ground state.", "r²SCAN+rVV10 puts Cu's and Ag's filled d levels too high, so such a compound's gap is typically 0.6 to 1.1 eV too narrow, and can close."], "caution": "Some of these results are doubtful; see the notes after them.", "structure": {"cell": {"a": 7.755, "b": 7.99, "c": 12.846, "beta": 118.58}, "sites": [["Ag", "4e", 0.0133, 0.0318, 0.3928], ["C", "4e", 0.2554, 0.063, 0.108], ["C", "4e", 0.4145, 0.0044, 0.0804], ["C", "4e", 0.4692, 0.6498, 0.4297], ["N", "4e", 0.3227, 0.5912, 0.4656], ["H", "4e", 0.1511, 0.1445, 0.0377], ["H", "4e", 0.1779, 0.5435, 0.6196], ["H", "4e", 0.2166, 0.5174, 0.3993], ["H", "4e", 0.2559, 0.6962, 0.4773], ["H", "4e", 0.3203, 0.1337, 0.1905], ["H", "4e", 0.3894, 0.7124, 0.3442], ["H", "4e", 0.4362, 0.2409, 0.0042], ["H", "4e", 0.487, 0.0843, 0.8525], ["Br", "4e", 0.0531, 0.2067, 0.7747], ["Br", "4e", 0.3266, 0.5574, 0.0964]], "relaxed_in": "r²SCAN+rVV10", "starting_structure": "a measured one from the Crystallography Open Database"}, "values": {"filled_shells": {"Ag 4d": {"electrons_per_atom": 9.9, "centre_eV": -2.21, "lower_mark_eV": -3.5, "upper_mark_eV": -0.5}, "C 2p": {"electrons_per_atom": 2.9, "centre_eV": -5.66, "lower_mark_eV": -9.1, "upper_mark_eV": -3.9}, "N 2p": {"electrons_per_atom": 3.5, "centre_eV": -8.34, "lower_mark_eV": -11.1, "upper_mark_eV": -4.3}, "H 1s": {"electrons_per_atom": 0.6, "centre_eV": -5.97, "lower_mark_eV": -10.3, "upper_mark_eV": -4.0}, "Br 4p": {"electrons_per_atom": 5.6, "centre_eV": -1.8, "lower_mark_eV": -3.6, "upper_mark_eV": -0.4}}, "shares_within_0.3_eV_of_the_valence_band_top_percent": {"Br 4p": 59, "Ag 4d": 38, "the rest": 1}, "shares_within_0.3_eV_of_the_conduction_band_bottom_percent": {"Br 4p": 16, "H 1s": 5, "C 2p": 3, "Ag 4d": 1, "the rest": 75}, "shares_of_the_highest_filled_state_percent": {"Br 4p": 55, "Ag 4d": 43, "the rest": 2}, "shares_of_the_lowest_empty_state_percent": {"Br 4p": 15, "H 1s": 5, "C 2p": 3, "Ag 4d": 1, "the rest": 76}}, "ground_state": {"method": "r²SCAN+rVV10", "program": "our DFT code", "energy_above_hull_meV_per_atom": 76, "magnetic_order": "none"}, "notes_on_the_results": {"notes": ["What a shell has below the lowest energy that is counted, as in the 2s bands of N, O and F, is left out, so its count can be short. That limit may run through a band here, so the marks and centres of N 2p and H 1s may depend on it.", "The rest of the states lies in shells that aren't named, such as most elements' outer s, or in no orbital, as between the atoms. At the conduction-band bottom it is so large that the named shells are a poor description. Most metals' empty p shells aren't projected on, so their neighbours' counts and shares take in part of that weight."]}, "run_times": {"this_property": ["Our DFT code, r²SCAN+rVV10 single point with density of states (60 atoms, 48 k-points, 280-point k-mesh for the density of states): 86 s on 16 vCPUs (AMD EPYC)."]}}